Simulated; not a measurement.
{"series": "Loss of OtBu from B(OtBu)Z2 as a radical, in the gas", "what_changes": "the ligand Z, which stays", "about": "These values are gathered from the members' own records, and the series may have further members that aren't given here. A pair of members is compared in the methods that have both. The methods disagree on it if two put it in opposite orders, each by more than any stated margin, and it's otherwise too close to tell if one is within that margin. Signs are counted likewise. A percentage is null where the mean size is within the margin. Agreement between methods doesn't show that they're right.", "quantities": [{"quantity": "the reaction's enthalpy at 298 K, in kJ/mol", "methods_and_checks": ["Single points, in Gaussian bases, on PBE0-D3(BJ) structures, with shared vibrational and spin–orbit terms. CCSD(T) is in a triple-zeta basis, with MP2's correction to quadruple zeta. A member may never have been made. The check that follows covers only the members that are marked as within it. On 36 measured main-group bond enthalpies (nearly all to H, halogens or alkyls, and none of them to Ga or In), ωB97M-V is off by a mean of 10 kJ/mol (3.1%), and passes the marks that were set beforehand."], "members": [{"member": "BH2(OtBu) (Z = H)", "ωB97M-V": 591.6, "PBE0-D3(BJ)": 569.7, "r²SCAN-D4": 557.7, "ωB97M(2)": 592.0, "CCSD(T)": 589.1}, {"member": "BMe2(OtBu) (Z = Me)", "ωB97M-V": 565.8, "PBE0-D3(BJ)": 538.6, "r²SCAN-D4": 525.8, "ωB97M(2)": 568.0, "CCSD(T)": 568.4}, {"member": "BCl2(OtBu) (Z = Cl)", "ωB97M-V": 571.2, "PBE0-D3(BJ)": 543.1, "r²SCAN-D4": 528.8, "ωB97M(2)": 570.9, "CCSD(T)": 567.9}, {"member": "B(OtBu)3 (Z = OtBu, tert-butoxo)", "ωB97M-V": 562.9, "PBE0-D3(BJ)": 528.2, "r²SCAN-D4": 518.0, "ωB97M(2)": 558.7, "CCSD(T)": 561.3}], "agreement": {"margin": 4.0, "all methods": {"on_each_member's_sign": {"agree": 4, "disagree": 0}, "on_each_pair's_order": {"agree": 4, "disagree": 0, "too_close_to_tell": 2}}, "PBE0-D3(BJ) against ωB97M-V": {"on_each_member's_sign": {"agree": 4, "disagree": 0}, "on_each_pair's_order": {"agree": 5, "disagree": 0, "too_close_to_tell": 1}, "mean_difference": -28.0, "mean_absolute_difference_as_percent_of_the_mean_size": 4.9, "mean_absolute_difference_in_changes_between_members_as_percent_of_their_mean_size": 43.0}, "r²SCAN-D4 against ωB97M-V": {"on_each_member's_sign": {"agree": 4, "disagree": 0}, "on_each_pair's_order": {"agree": 4, "disagree": 0, "too_close_to_tell": 2}, "mean_difference": -40.3, "mean_absolute_difference_as_percent_of_the_mean_size": 7.0, "mean_absolute_difference_in_changes_between_members_as_percent_of_their_mean_size": 38.7}, "ωB97M(2) against ωB97M-V": {"on_each_member's_sign": {"agree": 4, "disagree": 0}, "on_each_pair's_order": {"agree": 4, "disagree": 0, "too_close_to_tell": 2}, "mean_difference": -0.475, "mean_absolute_difference_as_percent_of_the_mean_size": 0.3, "mean_absolute_difference_in_changes_between_members_as_percent_of_their_mean_size": 21.7}, "CCSD(T) against ωB97M-V": {"on_each_member's_sign": {"agree": 4, "disagree": 0}, "on_each_pair's_order": {"agree": 4, "disagree": 0, "too_close_to_tell": 2}, "mean_difference": -1.2, "mean_absolute_difference_as_percent_of_the_mean_size": 0.4, "mean_absolute_difference_in_changes_between_members_as_percent_of_their_mean_size": 20.3}}}, {"quantity": "the length of the bond that breaks, in Å", "methods_and_checks": ["Relaxed in PBE0-D3(BJ), in the DFT code. On 33 measured gas-phase bond lengths, PBE0-D3(BJ) is off by a mean of 0.009 Å (0.5%), and passes the marks that were set beforehand."], "members": [{"member": "BH2(OtBu) (Z = H)", "PBE0-D3(BJ)": 1.338}, {"member": "BMe2(OtBu) (Z = Me)", "PBE0-D3(BJ)": 1.357}, {"member": "BCl2(OtBu) (Z = Cl)", "PBE0-D3(BJ)": 1.324}, {"member": "B(OtBu)3 (Z = OtBu, tert-butoxo)", "PBE0-D3(BJ)": 1.365}]}]}